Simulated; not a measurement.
{"material": "amorphous Be₀.₈Sr₀.₂O₁ on 4H-SiC", "family": "amorphous insulators on GaN and silicon carbide", "design": {"channel": "4H-SiC", "host": "Be", "guest": "Sr", "share": 0.2, "nitrogen": 0}, "what": "one cell of amorphous Be₀.₈Sr₀.₂O₁", "formula": "Be56Sr14O70", "method": "Quenched from the melt with the learned potential PET-MAD, which also gave the vibrations, and relaxed with its cell in r²SCAN (our DFT code). The gap with vibrations is from one snapshot, so its difference from the gap at rest is noisy. A gap is at Γ. It passes over one filled level for every 20 anions, and up to as many empty ones that are spread over fewer than ten atoms. The optical permittivity is from r²SCAN in VASP.", "check_against_measurements": {"summary": "Barriers for holes were compared with 18 photoemission values from three groups, mostly of simple oxides on GaN. A change of insulator within one group's values was 0.63 eV off, against 1.03 eV for predicting no change, but among the metal oxides alone it was hardly better than predicting no change. Barriers for electrons failed the same check (1.6 eV off, no better than no change), and oxynitrides, the interface's own dipole and the other properties are unchecked.", "properties": {"barrier for holes": {"bar": "missed, with an error in a change of 0.63 eV, where 0.5 was allowed and predicting no change gives 1.03", "least_change_taken_as_resolved": "0.65 eV"}}, "failed": {"barrier for electrons": "an error in a change of 1.63 eV, against a bar of 0.50 and 1.60 for predicting no change"}}, "known_limit": "Against 12 measured cases on GaN and SiC, ten of this method's conduction edges were within about 0.8 eV, as often high as low. MgO's was about 3 eV too low, and that of an oxide of Al and Ti 1.5 eV too high. So a change in the barrier for electrons between insulators was no better than predicting none.", "caveats": ["By our own rule, a cell is partly crystallised if its cations' strongest Bragg peak is over half a perfect crystal's. Glassy ones have 0.15 to 0.4 of it, and some lie between.", "The hybrid's gaps of these glasses can miss those of real films by about 2 eV either way. Silica's is 9.9 eV against a measured 8.9 (Afanas'ev and Stesmans, 2000), and MgO's barriers on GaN are 2.3 eV for holes and 0.1 for electrons, against a measured 1.2 and 2.8 (Supardan and colleagues, 2019)."], "quench_ps": 14.4, "partly_crystallised": false, "density_g_cm3": 3.244, "optical_permittivity_zz": 2.824, "gap_ev": {"r2scan": 4.807, "hse06": 5.889, "dielectric_dependent_pbe0": 7.626, "dielectric_dependent_pbe0_with_vibrations": 7.309}, "cations": {"Be": {"anions_around": 3.518, "median_bond_angstrom": 1.595}, "Sr": {"anions_around": 6.857, "median_bond_angstrom": 2.565}}, "largest_force_left_ev_angstrom": 0.048, "structure_from_learned_potential": {"lattice_angstrom": [[11.367, 0.0, 0.0], [0.0, 11.367, 0.0], [0.0, 0.0, 11.367]], "sites_fractional": [["Be", 0.7143, 0.2252, 0.2712], ["Be", 0.2241, 0.8108, 0.7005], ["O", 0.2045, 0.3561, 0.2573], ["O", 0.5022, 0.6682, 0.0826], ["Be", 0.869, 0.3201, 0.3447], ["Be", 0.0664, 0.6003, 0.7264], ["Be", 0.4716, 0.7832, 0.3812], ["Be", 0.8547, 0.6188, 0.798], ["O", 0.9986, 0.5999, 0.6004], ["O", 0.4185, 0.2912, 0.2226], ["O", 0.2831, 0.1253, 0.3121], ["Be", 0.3487, 0.6295, 0.0753], ["O", 0.7275, 0.3744, 0.3306], ["O", 0.1009, 0.9814, 0.3482], ["O", 0.6829, 0.4502, 0.5558], ["O", 0.4788, 0.1276, 0.5445], ["O", 0.591, 0.4888, 0.1571], ["Be", 0.0387, 0.1611, 0.6375], ["Be", 0.656, 0.3487, 0.4631], ["Sr", 0.8343, 0.5707, 0.4664], ["Be", 0.7003, 0.4351, 0.6887], ["O", 0.3174, 0.6023, 0.9395], ["Be", 0.4506, 0.2657, 0.5546], ["O", 0.7334, 0.2444, 0.1338], ["Be", 0.1486, 0.1724, 0.8444], ["O", 0.8269, 0.1791, 0.3513], ["Sr", 0.1519, 0.4851, 0.4794], ["Be", 0.8119, 0.5966, 0.0608], ["O", 0.5901, 0.1629, 0.321], ["Be", 0.8117, 0.1773, 0.4876], ["Be", 0.5901, 0.5683, 0.0363], ["O", 0.3092, 0.5992, 0.5655], ["O", 0.2261, 0.819, 0.9462], ["Be", 0.417, 0.5313, 0.8762], ["Sr", 0.5059, 0.5521, 0.5103], ["Sr", 0.6731, 0.8229, 0.9655], ["Be", 0.2098, 0.8272, 0.0811], ["O", 0.8677, 0.718, 0.1043], ["Be", 0.7059, 0.7294, 0.7003], ["Be", 0.0811, 0.2657, 0.2591], ["Sr", 0.317, 0.0077, 0.5021], ["Be", 0.3377, 0.7308, 0.5664], ["Be", 0.8487, 0.7022, 0.2462], ["O", 0.0891, 0.2868, 0.6059], ["Be", 0.8475, 0.3146, 0.1025], ["Be", 0.9883, 0.1614, 0.0757], ["Be", 0.0651, 0.6486, 0.2297], ["O", 0.622, 0.1175, 0.732], ["O", 0.5907, 0.7128, 0.7851], ["O", 0.074, 0.5237, 0.1427], ["Sr", 0.5541, 0.315, 0.03], ["O", 0.8349, 0.4708, 0.1183], ["O", 0.4909, 0.9043, 0.0384], ["Be", 0.9241, 0.9489, 0.9675], ["O", 0.9946, 0.8361, 0.93], ["O", 0.1729, 0.6027, 0.313], ["O", 0.2159, 0.124, 0.9522], ["Be", 0.2945, 0.2529, 0.2766], ["O", 0.165, 0.4804, 0.7104], ["Be", 0.5952, 0.1145, 0.4599], ["Be", 0.7145, 0.4782, 0.2258], ["Be", 0.6574, 0.7085, 0.3042], ["Be", 0.6416, 0.5874, 0.8515], ["Be", 0.8931, 0.006, 0.5899], ["O", 0.8157, 0.9515, 0.888], ["O", 0.4636, 0.7674, 0.5189], ["O", 0.9381, 0.2676, 0.0077], ["O", 0.7388, 0.5487, 0.7534], ["O", 0.9292, 0.374, 0.4624], ["Sr", 0.8312, 0.1534, 0.8484], ["O", 0.0712, 0.206, 0.3893], ["Sr", 0.0176, 0.799, 0.5314], ["O", 0.9606, 0.6931, 0.3206], ["Be", 0.0717, 0.9983, 0.7083], ["Be", 0.1189, 0.8305, 0.8614], ["O", 0.325, 0.3432, 0.0159], ["O", 0.2233, 0.9724, 0.1384], ["O", 0.1698, 0.9241, 0.7618], ["Sr", 0.8913, 0.9806, 0.2725], ["O", 0.8222, 0.7482, 0.7721], ["Be", 0.5163, 0.1941, 0.7745], ["O", 0.7446, 0.6101, 0.2728], ["Sr", 0.2225, 0.8034, 0.3142], ["O", 0.3193, 0.7549, 0.1317], ["O", 0.4116, 0.8897, 0.3368], ["O", 0.1473, 0.709, 0.7734], ["O", 0.8993, 0.1458, 0.5893], ["O", 0.3463, 0.5219, 0.1687], ["O", 0.6868, 0.2175, 0.5244], ["O", 0.3241, 0.3294, 0.6018], ["Sr", 0.1427, 0.4577, 0.9403], ["O", 0.7273, 0.8213, 0.329], ["Be", 0.2023, 0.3351, 0.6821], ["O", 0.7104, 0.6146, 0.9759], ["Be", 0.4863, 0.7898, 0.743], ["O", 0.6904, 0.7698, 0.5688], ["Be", 0.2713, 0.7136, 0.8662], ["Be", 0.1764, 0.0527, 0.2526], ["Sr", 0.4476, 0.0362, 0.2022], ["O", 0.1019, 0.1582, 0.162], ["O", 0.8584, 0.9379, 0.4811], ["O", 0.0442, 0.127, 0.7741], ["O", 0.4384, 0.1867, 0.8804], ["Be", 0.0861, 0.0807, 0.4382], ["O", 0.971, 0.5593, 0.829], ["O", 0.2198, 0.2815, 0.8107], ["O", 0.1034, 0.0529, 0.5714], ["O", 0.0918, 0.7641, 0.1379], ["O", 0.5156, 0.9123, 0.6883], ["Be", 0.0208, 0.2802, 0.486], ["Be", 0.5064, 0.2733, 0.3262], ["O", 0.3943, 0.4946, 0.7494], ["Be", 0.6602, 0.2367, 0.6633], ["O", 0.9564, 0.3343, 0.2329], ["Be", 0.3126, 0.2439, 0.9205], ["O", 0.6265, 0.9753, 0.5066], ["Be", 0.7345, 0.8769, 0.4659], ["Be", 0.1763, 0.0796, 0.0711], ["Be", 0.4924, 0.5832, 0.2012], ["O", 0.5423, 0.5053, 0.918], ["O", 0.9461, 0.9335, 0.6939], ["O", 0.5218, 0.3018, 0.6853], ["Be", 0.9889, 0.7647, 0.0528], ["Be", 0.5702, 0.8514, 0.5675], ["Sr", 0.36, 0.9749, 0.8765], ["O", 0.2327, 0.8156, 0.5599], ["Be", 0.4418, 0.7923, 0.0894], ["O", 0.5089, 0.3413, 0.4432], ["Be", 0.5661, 0.0317, 0.6344], ["Be", 0.8831, 0.8662, 0.7991], ["Be", 0.2844, 0.54, 0.6833], ["O", 0.9443, 0.0353, 0.0624], ["Be", 0.9643, 0.4521, 0.1673], ["Be", 0.3418, 0.384, 0.143], ["O", 0.3543, 0.7669, 0.7585], ["Be", 0.4088, 0.3734, 0.6987], ["Be", 0.1998, 0.5028, 0.224], ["Sr", 0.9353, 0.4012, 0.6927], ["O", 0.5244, 0.6696, 0.317], ["O", 0.7446, 0.3171, 0.7383]]}, "structure_after_r2scan": {"lattice_angstrom": [[11.614, -0.134, 0.253], [-0.134, 11.558, 0.146], [0.253, 0.146, 10.884]], "sites_fractional": [["Be", 0.7156, 0.2357, 0.252], ["Be", 0.2047, 0.8087, 0.7047], ["O", 0.196, 0.3384, 0.2489], ["O", 0.5257, 0.6793, 0.0937], ["Be", 0.8659, 0.3248, 0.3302], ["Be", 0.0487, 0.6145, 0.7782], ["Be", 0.4753, 0.7668, 0.4107], ["Be", 0.8612, 0.6317, 0.7481], ["O", 0.9663, 0.6043, 0.6432], ["O", 0.4026, 0.2833, 0.2391], ["O", 0.2641, 0.1181, 0.3463], ["Be", 0.3387, 0.621, 0.0843], ["O", 0.7345, 0.3831, 0.3193], ["O", 0.1129, 0.9648, 0.3678], ["O", 0.6651, 0.4466, 0.5585], ["O", 0.4792, 0.1287, 0.5324], ["O", 0.6057, 0.5005, 0.1547], ["Be", 0.0338, 0.1666, 0.6459], ["Be", 0.6527, 0.3546, 0.4571], ["Sr", 0.8251, 0.5519, 0.4752], ["Be", 0.7024, 0.4327, 0.6897], ["O", 0.3236, 0.6113, 0.9411], ["Be", 0.4464, 0.2625, 0.5535], ["O", 0.7348, 0.258, 0.1062], ["Be", 0.1703, 0.1575, 0.834], ["O", 0.8196, 0.1869, 0.3341], ["Sr", 0.1094, 0.4939, 0.5105], ["Be", 0.8479, 0.6068, 0.9943], ["O", 0.5927, 0.1776, 0.3036], ["Be", 0.8115, 0.1855, 0.4761], ["Be", 0.6006, 0.5832, 0.0245], ["O", 0.2746, 0.5795, 0.5925], ["O", 0.2439, 0.8282, 0.9524], ["Be", 0.4153, 0.5352, 0.8711], ["Sr", 0.4697, 0.5174, 0.544], ["Sr", 0.7042, 0.8246, 0.0491], ["Be", 0.2245, 0.8203, 0.0922], ["O", 0.8909, 0.7134, 0.0932], ["Be", 0.6942, 0.75, 0.6641], ["Be", 0.0733, 0.259, 0.2416], ["Sr", 0.3184, 0.987, 0.5385], ["Be", 0.3132, 0.7074, 0.5977], ["Be", 0.8695, 0.6792, 0.2321], ["O", 0.0759, 0.2937, 0.6032], ["Be", 0.8519, 0.3318, 0.0838], ["Be", 0.9838, 0.1751, 0.0408], ["Be", 0.0748, 0.6382, 0.237], ["O", 0.6154, 0.1175, 0.7272], ["O", 0.5856, 0.7075, 0.7427], ["O", 0.0774, 0.5236, 0.1455], ["Sr", 0.5486, 0.3375, 0.0312], ["O", 0.8426, 0.4804, 0.101], ["O", 0.5039, 0.9046, 0.0548], ["Be", 0.9266, 0.9615, 0.9549], ["O", 0.0227, 0.8743, 0.9628], ["O", 0.1731, 0.5867, 0.3255], ["O", 0.2375, 0.1113, 0.9455], ["Be", 0.2817, 0.2455, 0.3018], ["O", 0.1257, 0.4985, 0.7678], ["Be", 0.6013, 0.1307, 0.4462], ["Be", 0.7292, 0.4911, 0.2135], ["Be", 0.6755, 0.7266, 0.3203], ["Be", 0.6486, 0.6062, 0.8305], ["Be", 0.903, 0.0143, 0.5716], ["O", 0.818, 0.9358, 0.8811], ["O", 0.443, 0.7285, 0.5454], ["O", 0.9382, 0.2865, 0.9753], ["O", 0.7482, 0.5454, 0.7419], ["O", 0.9229, 0.3675, 0.4519], ["Sr", 0.7718, 0.1444, 0.9035], ["O", 0.053, 0.1933, 0.3751], ["Sr", 0.9964, 0.7933, 0.5252], ["O", 0.9635, 0.6674, 0.3262], ["Be", 0.0812, 0.0058, 0.7067], ["Be", 0.132, 0.8516, 0.8786], ["O", 0.3317, 0.3157, 0.0219], ["O", 0.2369, 0.9774, 0.1492], ["O", 0.1798, 0.9326, 0.7574], ["Sr", 0.93, 0.0207, 0.2649], ["O", 0.8167, 0.7622, 0.7145], ["Be", 0.5157, 0.1933, 0.7825], ["O", 0.7506, 0.623, 0.2756], ["Sr", 0.2355, 0.7796, 0.3391], ["O", 0.3304, 0.7467, 0.1415], ["O", 0.4213, 0.8781, 0.3676], ["O", 0.1338, 0.7236, 0.8018], ["O", 0.9055, 0.1508, 0.5732], ["O", 0.316, 0.5026, 0.1529], ["O", 0.6901, 0.2251, 0.5193], ["O", 0.3157, 0.3195, 0.5658], ["Sr", 0.1751, 0.4337, 0.9662], ["O", 0.7267, 0.8501, 0.2936], ["Be", 0.2053, 0.2737, 0.6329], ["O", 0.7155, 0.6351, 0.9591], ["Be", 0.4752, 0.7708, 0.6852], ["O", 0.6784, 0.7944, 0.5275], ["Be", 0.2706, 0.7184, 0.8708], ["Be", 0.2012, 0.02, 0.2763], ["Sr", 0.457, 0.029, 0.2211], ["O", 0.0888, 0.1617, 0.1288], ["O", 0.8622, 0.9457, 0.4653], ["O", 0.0508, 0.1246, 0.7857], ["O", 0.4631, 0.1659, 0.91], ["Be", 0.1233, 0.092, 0.4322], ["O", 0.9321, 0.5969, 0.8717], ["O", 0.2429, 0.2568, 0.7708], ["O", 0.1258, 0.0813, 0.5771], ["O", 0.1081, 0.76, 0.153], ["O", 0.5055, 0.919, 0.6578], ["Be", 0.0006, 0.266, 0.4826], ["Be", 0.5027, 0.2754, 0.3237], ["O", 0.3561, 0.4636, 0.7719], ["Be", 0.6771, 0.2272, 0.6621], ["O", 0.9535, 0.3334, 0.2095], ["Be", 0.3395, 0.2068, 0.9486], ["O", 0.6405, 0.0022, 0.4854], ["Be", 0.7402, 0.9003, 0.43], ["Be", 0.182, 0.0781, 0.0727], ["Be", 0.5479, 0.6089, 0.2129], ["O", 0.5419, 0.5228, 0.9069], ["O", 0.9573, 0.9442, 0.6787], ["O", 0.4809, 0.2897, 0.6964], ["Be", 0.009, 0.7766, 0.0647], ["Be", 0.5902, 0.8905, 0.5481], ["Sr", 0.3955, 0.9565, 0.8758], ["O", 0.2115, 0.7942, 0.5629], ["Be", 0.4529, 0.7887, 0.0992], ["O", 0.5152, 0.3399, 0.4405], ["Be", 0.5567, 0.0481, 0.6208], ["Be", 0.8632, 0.8767, 0.7647], ["Be", 0.2489, 0.5218, 0.7166], ["O", 0.9099, 0.0624, 0.0411], ["Be", 0.9637, 0.4592, 0.1567], ["Be", 0.3229, 0.3655, 0.1544], ["O", 0.343, 0.7606, 0.7445], ["Be", 0.3557, 0.3358, 0.7192], ["Be", 0.1933, 0.4918, 0.229], ["Sr", 0.9342, 0.3944, 0.7763], ["O", 0.5453, 0.6751, 0.3359], ["O", 0.7337, 0.3125, 0.7482]]}, "run_times": ["r²SCAN and HSE06 on the channel's crystal in our DFT code (8 atoms): 8 s on 16 vCPUs (Intel Xeon).", "melt, quench and vibrations of the glass with PET-MAD, 6 runs (140 atoms): 1,829 to 1,855 s each on 4 vCPUs (Intel Xeon).", "r²SCAN relaxation of the glass in our DFT code, 6 runs (140 atoms): 88 to 543 s each on 16 vCPUs (AMD EPYC, Intel Xeon).", "levels of the glass in our DFT code, once with HSE06 and twice with dielectric-dependent PBE0, 6 runs (140 atoms): 239 to 446 s each on 16 vCPUs (AMD EPYC, Intel Xeon).", "melt and quench of the insulator on the channel with PET-MAD, 10 runs (310 atoms): 665 to 1,106 s each on 16 vCPUs (AMD EPYC, Intel Xeon).", "r²SCAN relaxation of the stack in our DFT code, 10 runs (406 atoms): 193 to 436 s each on 16 vCPUs (AMD EPYC, Intel Xeon)."]}